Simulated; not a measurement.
{"formula": "MgMn5Se6", "space_group": "C2/m", "property": "electric field gradients and quadrupole couplings", "method": {"name": "r²SCAN", "program": "dft", "known_error": "In our tests on 74 crystals, none a known magnet or with a U, 83 quadrupole couplings lay typically 10% from the measured ones, but small ones can be far off, and in four salts with nearly degenerate d orbitals Fe's Mössbauer splittings were mostly 1.6 to 3 times too large."}, "notes": ["The gradients are for atoms at rest. Vzz is the tensor's principal value of largest size. A coupling is the size of eQVzz/h, for the isotope's tabulated quadrupole moment Q (Stone, IAEA, INDC(NDS)-0833, 2021). A site's number counts its element's sites in the structure's order.", "The gradients are those of the magnetic state, whose order, uneven filling of the orbitals or slight distortion can give a site a gradient or an asymmetry that the structure's symmetry forbids. Where it makes a site's atoms differ, the largest is given. An NQR line leaves out the hyperfine field of that order, which would split it.", "The remaining notes are on the crystal's structure and ground state.", "r²SCAN can choose the wrong magnetic order, or give one to a crystal that really has none."], "caution": "The crystal's structure or ground state is in some doubt; see the notes after the results.", "structure": {"cell": {"a": 6.657, "b": 11.522, "c": 6.656, "beta": 109.42}, "sites": [["Mg", "2a", 0, 0, 0], ["Mn", "2d", 0, 0.5, 0.5], ["Mn", "4g", 0, 0.3337, 0], ["Mn", "4h", 0, 0.1671, 0.5], ["Se", "4i", 0.2509, 0, 0.7484], ["Se", "8j", 0.2496, 0.3327, 0.7501]], "relaxed_in": "r²SCAN", "starting_structure": "a calculated one from the Alexandria database"}, "values": {"sites": {"Mg": {"Vzz_1e21_V_per_m2": 0.065, "asymmetry": 0.72, "isotope": "25Mg", "quadrupole_coupling_size_MHz": 0.313, "highest_NQR_line_MHz": 0.087}, "Mn1": {"Vzz_1e21_V_per_m2": -0.27, "asymmetry": 0.42, "Vzz_axis": "towards a neighbouring Se", "isotope": "55Mn", "quadrupole_coupling_size_MHz": 2.15, "highest_NQR_line_MHz": 0.624}, "Mn2": {"Vzz_1e21_V_per_m2": 0.096, "asymmetry": 0.5, "Vzz_axis": "towards a neighbouring Se", "isotope": "55Mn", "quadrupole_coupling_size_MHz": 0.763, "highest_NQR_line_MHz": 0.219}, "Mn3": {"Vzz_1e21_V_per_m2": -0.105, "asymmetry": 0.5, "Vzz_axis": "at 17° to its shortest bond (to Se)", "isotope": "55Mn", "quadrupole_coupling_size_MHz": 0.837, "highest_NQR_line_MHz": 0.24}, "Se1": {"Vzz_1e21_V_per_m2": -1.91, "asymmetry": 0.44}, "Se2": {"Vzz_1e21_V_per_m2": -1.9, "asymmetry": 0.35}}}, "ground_state": {"method": "r²SCAN", "program": "dft", "energy_above_hull_meV_per_atom": 39, "magnetic_order": "antiferromagnetic"}, "notes_on_the_results": {"notes": ["By Löwdin's projections, Mn1's d orbitals hold 5.36 electrons, and dxy + dx²−y² − (dxz + dyz)/2 − dz² is +0.01, with z along the axis of Vzz; Mn2's d orbitals hold 5.38 electrons, and dxy + dx²−y² − (dxz + dyz)/2 − dz² is 0.00, with z along the axis of Vzz; Mn3's d orbitals hold 5.36 electrons, and dxy + dx²−y² − (dxz + dyz)/2 − dz² is 0.00, with z along the axis of Vzz. These counts move charge from anions to cations, so they compare only between sites with like neighbours, and to about 0.03 electron. A positive imbalance makes Vzz more positive, but uneven p orbitals, which aren't counted, often outweigh it.", "The remaining notes are on the crystal's structure and ground state.", "In its magnetic order, a distortion shifts atoms by up to 0.02 Å, which is averaged out in the structure that is given.", "Without a U, the gap in r²SCAN of a compound with moments on an open d shell can be several times too narrow."]}, "run_times": {"this_property": ["r²SCAN single point with electric field gradients (24 atoms, 90 k-points, spin-polarised): 70 s on 16 vCPUs (AMD EPYC).", "r²SCAN single point (24 atoms, 90 k-points, spin-polarised): 2.1 min on 16 vCPUs (AMD EPYC).", "Together these used 53 vCPU-minutes."]}}